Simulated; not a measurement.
{"formula": "Cs2AgMnS4", "space_group": "Fddd", "property": "effective masses", "method": {"name": "r²SCAN+rVV10 without spin–orbit coupling or phonons, as the bare bands' conductivity masses, averaged over each edge's carriers at 300 K", "program": "The DFT code and BoltzTraP2 26.3.1", "known_error": "We have no test on magnets, whose masses depend strongly on the functional."}, "notes": ["A carrier's mass is the harmonic mean over directions.", "The distance to the next band is the least at one k-point, among the states within 0.1 eV of the edge.", "The masses are averaged over magnetic domains.", "The moments are held in their order, which a real crystal may have lost at 300 K. Another order, even of nearly the same energy, can halve or double a heavy mass.", "The remaining notes are on the crystal's structure and ground state.", "Without a U, the gap in r²SCAN+rVV10 of a compound with moments on an open d shell can be several times too narrow.", "r²SCAN+rVV10 can choose the wrong magnetic order, or give one to a crystal that really has none."], "caution": "The crystal's structure or ground state is in some doubt; see the notes after the results.", "structure": {"origin_choice": 2, "cell": {"a": 5.854, "b": 13.579, "c": 23.572}, "sites": [["Cs", "16g", 0.125, 0.125, 0.302], ["Ag", "8a", 0.125, 0.125, 0.125], ["Mn", "8b", 0.125, 0.125, 0.625], ["S", "32h", 0.0779, 0.2826, 0.8217]], "relaxed_in": "r²SCAN+rVV10", "starting_structure": "a calculated one from the Alexandria database"}, "values": {"electron_mass_mₑ": 2.1, "electron_masses_by_direction_mₑ": {"along c": 1.2, "along b": 2.0, "along a": 7.2}, "electron_density_of_states_mass_mₑ": 4.1, "effective_density_of_conduction_states_at_300_K_per_cm3": 2e+20, "distance_to_the_next_conduction_band_of_its_spin_eV": 0.01, "hole_mass_mₑ": 1.8, "hole_masses_by_direction_mₑ": {"along a": 0.68, "along c": 5.8, "along b": 28}, "hole_density_of_states_mass_mₑ": 5.0, "effective_density_of_valence_states_at_300_K_per_cm3": 2.8e+20, "distance_to_the_next_valence_band_of_its_spin_eV": 0.0}, "ground_state": {"method": "r²SCAN+rVV10", "program": "dft", "energy_above_hull_meV_per_atom": 76, "magnetic_order": "antiferromagnetic", "kind_of_order_is_decided_in_this_method": false}, "notes_on_the_results": {"notes": ["The magnetic cell is twice as large as the crystal's primitive cell. That folds the bands, so the next band can be the same one, brought from another wavevector.", "The remaining notes are on the crystal's structure and ground state.", "The magnetic order is undecided, since the lowest states are too close to rank with confidence.", "The gap depends on the order: in r²SCAN+rVV10 and on the same k-points, another state, with a net moment of 2.0 μB per formula unit, has a gap that is 0.20 eV narrower."]}, "run_times": {"this_property": ["r²SCAN+rVV10 single point with band energies, 9 runs (32 atoms, 60 k-points, spin-polarised): from 1.8 min (bands at 1 k-point) to 11 min (bands at 273 k-points) on 16 vCPUs, summing to 47 min.", "BoltzTraP2, band interpolation and Boltzmann transport (32 atoms, 24 bands, 578 irreducible k-points): 31 s on 4 vCPUs (AMD EPYC).", "Together these used 12 vCPU-hours."]}}